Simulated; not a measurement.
{"formula": "Ba3Sn9Bi2", "space_group": "Immm", "property": "plasma frequency and Fermi velocity", "method": {"name": "r²SCAN", "program": "The DFT code and BoltzTraP2 26.3.1", "known_error": "In our tests on 28 metals, its plasma frequencies missed the measured ones by 13% in the median and were mostly too high, most of all in the magnets Fe and FeSn, at 1.7 and 2.6 times the measured."}, "notes": ["BoltzTraP2 interpolated the bands from 1513 irreducible k-points. The sums over the Fermi surface are at 300 K, without spin–orbit coupling. The plasma frequency is Drude's, unscreened. All electrons are taken to have one mean free path λ, which isn't calculated. Correlations that make electrons heavier are left out.", "The remaining notes are on the crystal's structure and ground state.", "r²SCAN puts grey tin, the reference for Sn, about 0.1 eV per atom too far below white tin, the metal (against the real difference in Mehl et al., arXiv:2010.07168). So a metal's formation energy can be about 0.1 eV too high for each Sn atom, as our fit to measured intermetallics also finds, with a wide scatter. That changes its energy above the hull only where elemental Sn is a competing phase."], "structure": {"cell": {"a": 5.255, "b": 10.416, "c": 16.793}, "sites": [["Ba", "2a", 0, 0, 0], ["Ba", "4i", 0, 0, 0.3081], ["Sn", "2d", 0.5, 0, 0.5], ["Sn", "8l", 0, 0.271, 0.1373], ["Sn", "8l", 0, 0.358, 0.3248], ["Bi", "4h", 0, 0.2262, 0.5]], "relaxed_in": "r²SCAN", "starting_structure": "a calculated one from the Alexandria database"}, "values": {"plasma_frequency_eV": 3.64, "rms_fermi_velocity_1e5_m_per_s": 6.0, "resistivity_times_mean_free_path_1e-16_ohm_m2": 24.3, "lowest_plasma_frequency_eV": 2.21, "highest_plasma_frequency_eV": 4.64, "resistivity_times_mean_free_path_along_best_axis_1e-16_ohm_m2": 15.7, "resistivity_times_mean_free_path_along_worst_axis_1e-16_ohm_m2": 51.9}, "ground_state": {"method": "r²SCAN", "program": "dft", "energy_above_hull_meV_per_atom": 128, "magnetic_order": "none"}, "notes_on_the_results": {"notes": ["The plasma frequency is 4.64 eV along a, 3.66 along c and 2.21 along b, with a root mean square of 3.64. On their own k-mesh, these sums have 0.46 states per eV and atom at the Fermi level.", "The resistivity times λ is 15.7 × 10⁻¹⁶ Ω m² along a, 24.9 along c and 51.9 along b, with a harmonic mean of 24.3."]}, "run_times": {"this_property": ["r²SCAN single point with band energies, 9 runs (14 atoms, 128 k-points): from 15 s (bands at 40 k-points) to 2.0 min (bands at 1,513 k-points) on 16 vCPUs, summing to 7.8 min.", "BoltzTraP2, band interpolation and Boltzmann transport, 5 runs (14 atoms, 7 bands): from 3 s (221 irreducible k-points) to 14 s (1,513 irreducible k-points) on 4 vCPUs (AMD EPYC), summing to 31 s.", "Together these used 2.1 vCPU-hours."]}}